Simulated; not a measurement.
{"formula": "Rb2Cd2(SO4)3", "space_group": "P2_13", "property": "lattice thermal conductivity", "of": {"temperature_K": 300}, "method": {"name": "the phonons' Boltzmann equation with three-phonon, four-phonon and isotope scattering, and wave-like tunnelling between branches, on forces from r²SCAN", "program": "The DFT code, phono3py 4.13 and FourPhonon 1.3, with our own scripts for the force constants", "known_error": "In our tests near 300 K, some in PBEsol, crystals that were too anharmonic for this method or had imaginary modes came out at 0.3 to 4 times the measured value."}, "notes": ["An element's sites are numbered in the order in which the structure lists them.", "Wavevectors q are in the reciprocal axes of the conventional cell.", "The remaining notes are on the crystal's structure and ground state.", "The gap in r²SCAN is typically 20 to 30% too narrow, by our tests."], "caution": "Some of these results are doubtful; see the notes after them.", "structure": {"cell": {"a": 10.402}, "sites": [["Rb", "4a", 0.0653, 0.0653, 0.0653], ["Rb", "4a", 0.3047, 0.3047, 0.3047], ["Cd", "4a", 0.5836, 0.5836, 0.5836], ["Cd", "4a", 0.8356, 0.8356, 0.8356], ["S", "12b", 0.0242, 0.7364, 0.1267], ["O", "12b", 0.0075, 0.599, 0.156], ["O", "12b", -0.0037, 0.8115, 0.2449], ["O", "12b", 0.0259, 0.9344, 0.78], ["O", "12b", 0.0827, 0.1579, 0.7614]], "relaxed_in": "r²SCAN", "starting_structure": "a measured one from the Crystallography Open Database"}, "values": {"conductivity_W_per_m_K": null}, "ground_state": {"method": "r²SCAN", "program": "dft", "energy_above_hull_meV_per_atom": 0, "magnetic_order": "none"}, "notes_on_the_results": {"notes": ["The conductivity isn't settled, since at 300 K the calculated widths of its phonons are on average 56.5% of their frequencies, counting none as over 100%, and we trust this perturbation theory only up to 8%. Without four-phonon scattering, whose calculated rates are unsure once they are so high, the mean width would be 27.8%. The fitted force constants give no imaginary phonon.", "The solution itself came to 1.23 W/(m K), as a mean over directions. That and the figures below may be far off, and count as no values. In our tests, crystals that were too anharmonic mostly came out at 0.4 to 0.9 times their measured conductivities, but CuI at 4 times. The force constants were fitted to the forces in 24 randomly displaced supercells, with Born charges found by perturbation theory with r²SCAN.", "The heat capacity is 1.95 MJ/(m³ K). In displacements as large as classical thermal motion's, the cubic forces are 14% of the harmonic ones. The strongest bonds set that figure, which says little of a loosely held atom. Over all the modes, most of which carry little heat, the phonons' widths are on average 56.5% of their frequencies, and would be 27.8% without four-phonon scattering. Four-phonon collisions make 49% of the scattering of those that carry the heat.", "Half of the heat is carried by phonons below 157 cm⁻¹, and nine tenths below 447, in a spectrum that reaches 1210 and whose widest gap runs from 632 to 1003. Half is carried by free paths of over 0.07 nm, in modes that hold 7.9% of the heat capacity. Half is carried by phonons that are faster than 0.61 km/s, and half by those that live longer than 0.12 ps. These medians follow whichever modes still carry the heat, so more scattering can raise them.", "By frequency, in steps of 100 cm⁻¹ from zero, the shares of the heat are 34, 30, 24, 0, 2, 2 and 5%, with 2% above 700. By branch, counted from the lowest at each wavevector, the first 6 carry 2, 9, 2, 0, 3 and 0%, and the other 222 together 84%.", "These are the 8 modes with the largest shares of the heat on this mesh of 125 wavevectors, each with its number of equivalent wavevectors, its frequency, speed and lifetime, and their joint share: branch 2 at q = (1/5, 0, 0), ×6, 15 cm⁻¹, 2.2 km/s, 0.35 ps, 8.6%; branch 5 at q = (2/5, 0, 0), ×6, 28 cm⁻¹, 1.7 km/s, 0.18 ps, 1.9%; branch 3 at q = (1/5, 1/5, 1/5), ×8, 25 cm⁻¹, 2.0 km/s, 0.09 ps, 1.9%; branch 85 at q = (2/5, 2/5, 1/5), ×24, 143 cm⁻¹, 1.1 km/s, 0.12 ps, 1.8%; branch 120 at q = (2/5, 1/5, 1/5), ×24, 246 cm⁻¹, 1.0 km/s, 0.14 ps, 1.6%; branch 97 at q = (2/5, 2/5, 1/5), ×24, 187 cm⁻¹, 1.0 km/s, 0.12 ps, 1.4%; branch 1 at q = (1/5, 0, 0), ×6, 12 cm⁻¹, 1.7 km/s, 0.09 ps, 1.3%; branch 113 at q = (2/5, 2/5, 1/5), ×24, 223 cm⁻¹, 0.75 km/s, 0.18 ps, 1.1%. The modes nearest Γ also stand for the longer waves that the mesh misses, so their shares, and those of the lowest frequencies, depend on the mesh. The four-phonon rates are sampled at random, so the lifetime and share of a mode that is scattered mostly that way can be far off.", "It would be 1% higher without four-phonon scattering, the same with one isotope of each element, and the same by relaxation times, which treat every collision as resisting the flow. Tunnelling between modes gives 99% of it, or 1.2 W/(m K), which is left out of the shares of the heat above. In grains of 100 nm, whose walls scatter every phonon, it is 1.23 W/(m K), or 100% as much. That includes 1.2 W/(m K) of tunnelling, which was calculated again with the walls' scattering added to the modes' widths. Of the heat in those grains, tunnelling aside, half is carried below 157 cm⁻¹ and nine tenths below 447, and the lowest three branches carry 13%. Tunnelling isn't calculated again for the mean values without four-phonon scattering and with one isotope of each element, but is held at 1.2 W/(m K).", "By the fitted force constants, the lowest optical mode at Γ is 30 cm⁻¹, with 48% of its kinetic energy on O (16% on O3 and 15% on O2), 28% on Cd (16% on Cd2 and 12% on Cd1) and 17% on Rb (11% on Rb2); and the lowest mode of the waves that double the cell, at M, is 15 cm⁻¹, with 62% of its kinetic energy on O (27% on O2 and 16% on O1), 19% on Cd (14% on Cd1) and 17% on Rb (11% on Rb1). Under 40 cm⁻¹ the fit can be off by tens of cm⁻¹, and can hide a weak instability. A mode can be low because its atoms are heavy, so these shares needn't show which atom is held most loosely.", "At 300 K its phonons are strongly damped. Heat then also shifts their frequencies, which is left out, and can change the value by a third or more. The widths and the four-phonon share may be too high, and the conductivity too low, since the crystal has stiff bonds, with phonons up to 1210 cm⁻¹, and where such bonds swing, as in a molecular ion, this method can overstate four-phonon scattering.", "In its harmonic spectrum, by frozen waves, a mode at Γ or on the zone's boundary is too soft, beside the calculation's noise, to be sure of its frequency or that it's real."]}, "run_times": {"this_property": ["Drawing of randomly displaced supercells: 5 s on 4 vCPUs (AMD EPYC).", "r²SCAN single point, 28 runs: from 21 s (304 atoms, 1 k-point) to 2.5 min (380 atoms, 2 k-points) on 16 vCPUs, summing to 36 min.", "r²SCAN DFPT permittivity and Born charges with their ground state (76 atoms, 3×3×3 k-mesh, further k-points of its own for the field's response): 95 s on 16 vCPUs (Intel Xeon).", "phono3py and FourPhonon, phonon Boltzmann transport with three-phonon scattering and randomly sampled four-phonon processes, after a fit of force constants to given forces (76 atoms, 125 three-phonon q-points): 10 min on 32 vCPUs (AMD EPYC).", "Together these used 15 vCPU-hours."]}}